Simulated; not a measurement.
{"formula": "Na3Cu2SbO6", "space_group": "C2/m", "property": "altermagnetism and spin splitting", "method": {"name": "r²SCAN+U (U = 3 eV on Cu)", "program": "dft", "known_error": "Its classing of a given order agreed with a second analysis for all 137 antiferromagnets in our tests, so it is as sure as the calculated order and structure."}, "notes": ["The values leave out spin–orbit coupling.", "The remaining notes are on the crystal's structure and ground state.", "In our tests on ten oxides and oxychlorides of divalent Cu, the gap in r²SCAN with a U missed measured ones by 0.4 eV on average, and was from 1.0 too narrow to 0.4 too wide.", "r²SCAN+U can choose the wrong magnetic order, or give one to a crystal that really has none."], "structure": {"cell": {"a": 5.698, "b": 8.854, "c": 5.815, "beta": 113.56}, "sites": [["Na", "2a", 0, 0, 0], ["Na", "4g", 0, 0.3271, 0], ["Cu", "4h", 0, 0.1665, 0.5], ["Sb", "2d", 0, 0.5, 0.5], ["O", "4i", 0.246, 0, 0.6757], ["O", "8j", 0.202, 0.3363, 0.7224]], "relaxed_in": "r²SCAN+U (U = 3 eV on Cu)", "starting_structure": "a calculated one from the Materials Project"}, "values": {"is_altermagnet": false, "largest_spin_moment_within_a_sphere_μB": 0.69}, "ground_state": {"method": "r²SCAN+U", "program": "dft", "energy_above_hull_meV_per_atom": 0, "magnetic_order": "antiferromagnetic"}, "notes_on_the_results": {"notes": ["In the calculated order, spins are parallel out to 2.95 Å, and opposed in half of the Cu–Cu pairs at 3.21 Å. The real crystal's pattern can be another.", "It isn't an altermagnet, since a translation takes one spin's atoms to the other's, which makes the two spins' bands the same at every k-point. None of the orders that were searched is one."]}}